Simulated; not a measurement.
{"formula": "SrIn2Te2Se2", "space_group": "Cccm", "property": "Bader charges", "method": {"name": "r²SCAN+rVV10, with Bader's analysis of the density", "program": "our DFT code", "known_error": "In our tests on over 100 crystals, our DFT code's and VASP's mean charges of an element differed by 0.01 e in the median, and by about 0.3 e at most, in perchlorates, where our DFT code's match a calculation with all the electrons."}, "notes": ["A Bader charge is not an oxidation state: in a salt it's usually smaller, and in an alloy it also counts how the atoms share the space.", "Our own script averages the atoms' charges, and gives any maximum of the density on a bond between two like atoms of a non-metal or metalloid to those atoms.", "The values leave out spin–orbit coupling.", "The remaining notes are on the crystal's structure and ground state.", "The gap in r²SCAN+rVV10 is typically 20 to 30% too narrow, by our tests."], "structure": {"cell": {"a": 6.984, "b": 11.494, "c": 11.385}, "sites": [["Sr", "4a", 0, 0, 0.25], ["In", "8l", 0.0122, 0.263, 0], ["Te", "8l", 0.2348, 0.9342, 0], ["Se", "8k", 0.25, 0.25, 0.1774]], "relaxed_in": "r²SCAN+rVV10", "starting_structure": "a calculated one, made by putting other elements into a structure from the Materials Project or the Crystallography Open Database and relaxing it with the learned potential PET-OMat"}, "values": {"mean_charges_e": {"Sr": 1.54, "In": 0.98, "Te": -0.81, "Se": -0.94}, "mean_basin_volumes_Å3": {"Sr": 21.1, "In": 20.6, "Te": 43.1, "Se": 37.8}}, "ground_state": {"method": "r²SCAN+rVV10", "program": "our DFT code", "energy_above_hull_meV_per_atom": 40, "magnetic_order": "none"}, "run_times": {"this_property": ["Our DFT code, r²SCAN+rVV10 single point with Bader charges (14 atoms, 96 k-points): 47 s on 4 vCPUs (AMD EPYC)."]}}